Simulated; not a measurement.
{"formula": "NiMnSc2O6", "space_group": "P2_1/c", "property": "a calculation that gave no result", "of": {"calculation": "magnetocrystalline anisotropy", "settings": {"functional": "r2SCAN", "self-consistent": false}}, "method": {"name": "magnetocrystalline anisotropy, for the crystal as relaxed in r²SCAN+U (U = 2.4 eV on Ni and 1.7 eV on Mn)", "program": "dft"}, "notes": ["The remaining notes are on the crystal's structure and ground state.", "In our tests on oxides, the gap in r²SCAN with a U missed measured ones by 0.5 eV on average, and was about as often too wide as too narrow.", "r²SCAN+U can choose the wrong magnetic order, or give one to a crystal that really has none."], "structure": {"cell": {"a": 4.997, "b": 5.346, "c": 8.85, "beta": 123.5}, "sites": [["Ni", "2a", 0, 0, 0], ["Mn", "2d", 0.5, 0, 0.5], ["Sc", "4e", 0.2183, 0.0748, 0.7457], ["O", "4e", 0.1305, 0.1825, 0.436], ["O", "4e", 0.2485, 0.7024, 0.424], ["O", "4e", 0.3997, 0.0597, 0.2608]], "relaxed_in": "r²SCAN+U (U = 2.4 eV on Ni and 1.7 eV on Mn)", "starting_structure": "a calculated one from the Materials Project"}, "ground_state": {"method": "r²SCAN+U", "program": "dft", "energy_above_hull_meV_per_atom": 22, "magnetic_order": "ferromagnetic"}, "notes_on_the_results": {"notes": ["The anisotropy is not settled, since the spins' response to spin–orbit coupling comes out unstable. An unstable response may be the method's fault, or the calculated collinear order may be no minimum."]}, "run_times": {"this_calculation": ["r²SCAN single point with force-theorem magnetic anisotropy, stopped by an error, 3 runs (20 atoms, 60 k-points, spin-polarised): 38 to 86 s each on 16 vCPUs, summing to 2.8 min."]}}